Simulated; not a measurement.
{"formula": "Ga2SnSe4", "space_group": "Cccm", "property": "band gap", "method": {"name": "HSE06, without phonons or spin–orbit coupling, but for the values that name the coupling", "program": "dft", "known_error": "In our tests on 150 semiconductors to which it gave 1 to 4 eV, HSE06 missed the measured gap by 0.3 eV on average, and was up to about 1 eV too narrow in ionic ones."}, "notes": ["HSE06's band edges were sought on its k-mesh, at points where the ground state's bands lie at or near their edges, and where its own levels pointed to a narrower gap. So a place that symmetry doesn't fix is usually taken from those bands, and is only rough.", "The change that spin–orbit coupling makes to the gap is from HSE06 made self-consistent with it.", "Coordinates of k are in the reciprocal axes of the conventional cell."], "structure": {"cell": {"a": 6.26, "b": 10.628, "c": 10.673}, "sites": [["Ga", "8l", 0.0017, 0.2622, 0], ["Sn", "4a", 0, 0, 0.25], ["Se", "8k", 0.25, 0.25, 0.1736], ["Se", "8l", 0.2325, 0.9227, 0]], "relaxed_in": "r²SCAN+rVV10", "starting_structure": "a calculated one from the Alexandria database"}, "values": {"band_gap_eV": 2.02, "gap_type": "indirect", "valence_top_at": "zone-boundary point k = (0, 1, 0)", "conduction_bottom_at": "near k = (0.25, 1, 0)", "least_direct_gap_eV": 2.11, "least_direct_gap_at": "near k = (0.25, 1, 0)", "band_gap_with_spin_orbit_eV": 1.99, "least_direct_gap_with_spin_orbit_eV": 2.07}, "ground_state": {"method": "r²SCAN+rVV10", "program": "dft", "energy_above_hull_meV_per_atom": 38, "band_gap_eV": 1.62, "band_gap_with_spin_orbit_eV": 1.59, "magnetic_order": "none"}, "notes_on_the_results": {"notes": ["At their nearest, the two edges' k-points lie 0.25 Å⁻¹ apart."]}, "run_times": {"this_property": ["HSE06 single point with band energies, 2 runs (14 atoms): 14 s (16 k-points, bands at 1 k-point) and 30 s (32 k-points, bands at 4 k-points) on 16 vCPUs (AMD EPYC).", "HSE06+SOC single point with band energies (14 atoms, 16 k-points, bands at 1 k-point): 52 s on 32 vCPUs (AMD EPYC).", "Together these used 39 vCPU-minutes."]}}